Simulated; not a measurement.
{"formula": "Ti2PdPtSn2", "space_group": "Pm", "property": "electric field gradients and quadrupole couplings", "method": {"name": "r²SCAN", "program": "dft", "known_error": "In our tests on 74 crystals, 83 quadrupole couplings of various elements lay typically 10% from the measured ones, and within 25% four times in five, though small ones can be far off."}, "notes": ["The gradients are for atoms at rest. Vzz is the tensor's principal value of largest size. A coupling is the size of eQVzz/h, for the isotope's tabulated quadrupole moment Q (Stone, IAEA, INDC(NDS)-0833, 2021). A site's number counts its element's sites in the structure's order.", "Spin–orbit coupling is left out, which can move the gradients at and beside Pt and Sn. In our tests it moved some heavy elements' by next to nothing, and Bi's in Bi₂Se₃ by over half.", "The remaining notes are on the crystal's structure and ground state.", "In an intermetallic compound, boride, carbide or silicide of a transition metal, the gap in r²SCAN can be too wide as well as too narrow."], "caution": "Some of these results are doubtful; see the notes after them.", "structure": {"cell": {"a": 7.569, "b": 4.37, "c": 14.491, "beta": 100.01}, "sites": [["Ti", "1a", 0, 0, 0], ["Ti", "1a", 0.2484, 0, 0.75], ["Ti", "1a", 0.4976, 0, 0.4989], ["Ti", "1a", 0.7495, 0, 0.2496], ["Ti", "1b", 0.0032, 0.5, 0.5011], ["Ti", "1b", 0.2516, 0.5, 0.2509], ["Ti", "1b", 0.501, 0.5, 1.0001], ["Ti", "1b", 0.7529, 0.5, 0.7509], ["Pd", "1a", 0.0631, 0, 0.1878], ["Pd", "1a", 0.5629, 0, 0.6876], ["Pd", "1a", 0.8129, 0, 0.4376], ["Pd", "1b", 0.5629, 0.5, 0.1877], ["Pt", "1a", 0.3131, 0, 0.9378], ["Pt", "1b", 0.063, 0.5, 0.6878], ["Pt", "1b", 0.3127, 0.5, 0.4375], ["Pt", "1b", 0.8132, 0.5, 0.9379], ["Sn", "1a", 0.1218, 0, 0.374], ["Sn", "1a", 0.3757, 0, 0.1266], ["Sn", "1a", 0.6248, 0, 0.8738], ["Sn", "1a", 0.8719, 0, 0.6238], ["Sn", "1b", 0.1261, 0.5, 0.8756], ["Sn", "1b", 0.3791, 0.5, 0.6262], ["Sn", "1b", 0.6285, 0.5, 0.3749], ["Sn", "1b", 0.8763, 0.5, 0.1268]], "relaxed_in": "r²SCAN", "starting_structure": "a calculated one from the Open Quantum Materials Database"}, "values": {"sites": {"Ti1": {"Vzz_1e21_V_per_m2": 0.72, "asymmetry": 0.14, "Vzz_axis": "towards a neighbouring Pd", "isotope": "49Ti", "quadrupole_coupling_size_MHz": 4.29, "highest_NQR_line_MHz": 0.917}, "Ti2": {"Vzz_1e21_V_per_m2": 0.8, "asymmetry": 0.33, "Vzz_axis": "towards a neighbouring Pd", "isotope": "49Ti", "quadrupole_coupling_size_MHz": 4.79, "highest_NQR_line_MHz": 1.02}, "Ti3": {"Vzz_1e21_V_per_m2": -0.9, "asymmetry": 0.99, "isotope": "49Ti", "quadrupole_coupling_size_MHz": 5.39, "highest_NQR_line_MHz": 1.03}, "Ti4": {"Vzz_1e21_V_per_m2": 0.104, "asymmetry": 0.34, "Vzz_axis": "at 87° to its shortest bond (to Pd)", "isotope": "49Ti", "quadrupole_coupling_size_MHz": 0.621, "highest_NQR_line_MHz": 0.132}, "Ti5": {"Vzz_1e21_V_per_m2": -0.93, "asymmetry": 0.94, "Vzz_axis": "at 34° to its shortest bond (to Pt)", "isotope": "49Ti", "quadrupole_coupling_size_MHz": 5.56, "highest_NQR_line_MHz": 1.08}, "Ti6": {"Vzz_1e21_V_per_m2": -0.81, "asymmetry": 0.11, "Vzz_axis": "towards a neighbouring Pt", "isotope": "49Ti", "quadrupole_coupling_size_MHz": 4.83, "highest_NQR_line_MHz": 1.03}, "Ti7": {"Vzz_1e21_V_per_m2": 0.71, "asymmetry": 0.14, "Vzz_axis": "towards a neighbouring Pd", "isotope": "49Ti", "quadrupole_coupling_size_MHz": 4.23, "highest_NQR_line_MHz": 0.905}, "Ti8": {"Vzz_1e21_V_per_m2": 0.85, "asymmetry": 0.95, "Vzz_axis": "along b", "isotope": "49Ti", "quadrupole_coupling_size_MHz": 5.09, "highest_NQR_line_MHz": 0.984}, "Pd1": {"Vzz_1e21_V_per_m2": null}, "Pd2": {"Vzz_1e21_V_per_m2": null}, "Pd3": {"Vzz_1e21_V_per_m2": null}, "Pd4": {"Vzz_1e21_V_per_m2": null}, "Pt1": {"Vzz_1e21_V_per_m2": null}, "Pt2": {"Vzz_1e21_V_per_m2": null}, "Pt3": {"Vzz_1e21_V_per_m2": null}, "Pt4": {"Vzz_1e21_V_per_m2": null}, "Sn1": {"Vzz_1e21_V_per_m2": 2.13, "asymmetry": 0.78}, "Sn2": {"Vzz_1e21_V_per_m2": 1.35, "asymmetry": 0.34}, "Sn3": {"Vzz_1e21_V_per_m2": -1.66, "asymmetry": 0.11}, "Sn4": {"Vzz_1e21_V_per_m2": -2.24, "asymmetry": 0.81}, "Sn5": {"Vzz_1e21_V_per_m2": 0.57, "asymmetry": 0.18}, "Sn6": {"Vzz_1e21_V_per_m2": 2.27, "asymmetry": 0.86}, "Sn7": {"Vzz_1e21_V_per_m2": 1.95, "asymmetry": 0.46}, "Sn8": {"Vzz_1e21_V_per_m2": 1.47, "asymmetry": 0.32}}}, "ground_state": {"method": "r²SCAN", "program": "dft", "energy_above_hull_meV_per_atom": 1, "magnetic_order": "none"}, "notes_on_the_results": {"notes": ["In 10²¹ V/m², Vzz comes out as −0.11 (asymmetry 0.32) at Pd1, +0.13 (asymmetry 0.25) at Pd2, −0.26 (asymmetry 0.17) at Pd3, +0.21 (asymmetry 0.57) at Pd4, +0.93 (asymmetry 0.53) at Pt1, −0.67 (asymmetry 0.51) at Pt2, +0.38 (asymmetry 0.42) at Pt3 and +0.57 (asymmetry 0.78) at Pt4. That isn't given as a value, since it's what is left of large parts that cancel, on which our codes have disagreed.", "Where the asymmetry is near 1, Vzz's sign and axis say little."]}, "run_times": {"this_property": ["r²SCAN single point with electric field gradients (24 atoms, 80 k-points): 37 s on 16 vCPUs (AMD EPYC)."]}}